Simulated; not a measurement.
{"formula": "K3AuTe", "space_group": "Cmcm", "property": "Bader charges", "method": {"name": "r²SCAN+rVV10, with Bader's analysis of the density", "program": "our DFT code", "known_error": "In our tests on over 100 crystals, our DFT code's and VASP's mean charges of an element differed by 0.01 e in the median, and by about 0.3 e at most, in perchlorates, where our DFT code's match a calculation with all the electrons."}, "notes": ["A Bader charge is not an oxidation state: in a salt it's usually smaller, and in an alloy it also counts how the atoms share the space.", "Our own script averages the atoms' charges, and gives any maximum of the density on a bond between two like atoms of a non-metal or metalloid to those atoms.", "The values leave out spin–orbit coupling.", "The remaining notes are on the crystal's structure and ground state.", "The gap in r²SCAN+rVV10 is typically 20 to 30% too narrow, by our tests.", "With spin–orbit coupling a gap in r²SCAN+rVV10 is usually too narrow, so it needn't be nearer the real one than the gap without."], "structure": {"cell": {"a": 5.746, "b": 17.091, "c": 7.883}, "sites": [["K", "4a", 0, 0, 0], ["K", "8f", 0, 0.3367, 0.0075], ["Au", "4c", 0, 0.5098, 0.25], ["Te", "4c", 0, 0.8294, 0.25]], "relaxed_in": "r²SCAN+rVV10", "starting_structure": "a calculated one from the Alexandria database"}, "values": {"mean_charges_e": {"K": 0.77, "Au": -0.86, "Te": -1.46}, "mean_basin_volumes_Å3": {"K": 23.9, "Au": 47.2, "Te": 65.0}}, "ground_state": {"method": "r²SCAN+rVV10", "program": "our DFT code", "energy_above_hull_meV_per_atom": 54, "magnetic_order": "none"}, "notes_on_the_results": {"notes": ["The basins leave out 5% of the cell, where the density is under 0.001 electrons per bohr³."]}, "run_times": {"this_property": ["Our DFT code, r²SCAN+rVV10 single point with Bader charges (10 atoms, 120 k-points): 43 s on 4 vCPUs (Intel Xeon)."]}}